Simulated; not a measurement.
{"formula": "CaPd2Zn3", "space_group": "P6/mmm", "property": "optical response and colour of a metal", "method": {"name": "r²SCAN", "program": "dft", "known_error": "In our tests on 21 metals, its reflectance near 633 nm missed the measured one by 4 percentage points in the median, but by 19 to 28 in copper, TiN and AuAl₂, and in an earlier test by 38 in VN."}, "notes": ["The spectrum is that of independent particles, without local fields or spin–orbit coupling. The free electrons' damping isn't calculated, but taken as 0.1 eV. The transitions between bands are smeared by 0.1 eV, and their lifetimes, which would smooth peaks and dips, are left out.", "A reflectance is a flat surface's at normal incidence, and the colour is that of its mirror reflection in daylight. They and ε are means over polarisations. The film is free-standing and has that mean ε, and the sunlight is AM1.5G. The sphere is far smaller than the wavelength, and a value for a range is a mean over photon energy.", "The lowest plasmon is taken as the first energy at which ε₁ rises through zero with an ε₂ under 2, or under 5 if that zero is sharp. The strongest peak of energy loss can lie far higher."], "values": {"unscreened_plasma_energy_of_free_electrons_eV": 6.14, "least_unscreened_plasma_energy_over_polarisations_eV": 5.17, "polarisation_of_plasmon_and_onset": "along c", "lowest_plasmon_eV": 6.96, "interband_onset_eV": null, "reflectance_percent": {"450 nm": 47, "550 nm": 71, "633 nm": 76, "650 nm": 76}, "permittivity_at_633_nm": {"ε1": -15, "ε2": 9.4}, "interband_ε2": {"0.5 eV": 75, "0.75 eV": 35, "1 eV": 22, "1.25 eV": 21, "1.5 eV": 19, "2 eV": 8.3, "3 eV": 6.4, "5 eV": 6.0}, "plasmonic_quality_−ε1/ε2_at_633_nm": 1.6, "colour_CIELAB": {"L*": 87, "a*": -2, "b*": 19, "C*": 19}, "sunlight_absorbed_by_an_opaque_piece_percent": 29, "daylight_through_a_10_nm_film_percent": 44, "width_of_hyperbolic_range_eV": 0.0, "absorption_of_a_small_sphere_in_water_um2_per_um3": {"400 to 700 nm": 30, "700 to 1350 nm": 3.8}, "mean_interband_ε2_from_800_to_2500_nm": 31}, "structure": {"cell": {"a": 5.334, "c": 4.207}, "sites": [["Ca", "1a", 0, 0, 0], ["Pd", "2c", "1/3", "2/3", 0], ["Zn", "3g", 0.5, 0, 0.5]], "relaxed_in": "r²SCAN", "starting_structure": "a calculated one from the Open Quantum Materials Database"}, "ground_state": {"method": "r²SCAN", "program": "dft", "energy_above_hull_meV_per_atom": 0, "magnetic_order": "none"}, "notes_on_the_results": {"notes": ["The free electrons' plasma energy is 6.14 eV (5.2 across c and 7.7 along c). The plasmon is given for light polarised along c, where the crystal conducts best. With the transitions between bands, the lowest plasmon lies at 6.96 eV, where that polarisation's ε₁ rises through zero and ε₂, with the free electrons' part, is 1.8. By axis, the lowest plasmons are: none under 8 eV (a zero at 3.33 eV is too damped) across c and 6.96 eV along c.", "Up to 8 eV, the mean ε₂ of the transitions between bands has a local peak of 6.5 at 4.8 eV. For light polarised along c, the ε₂ of the transitions between bands is already over 1 at 0.3 eV, the lowest energy that is looked at, so no onset is given. A clear window, in which it stays under 1 just above the plasmon, is looked for only where the plasmon lies under 5 eV.", "At 633 nm, by axis, ε is −11 + 9.0i across c and −21 + 10i along c. Depending on the polarisation, it reflects 72% across c and 84% along c, a contrast of 12 points.", "The absorption of a small sphere of it in water has no strong, clear peak between 0.5 and 5 eV, but rises to 88 μm² per μm³ by 5 eV. The sphere's plasmon needs ε₁ near −3.5 and a small ε₂.", "From 3.33 eV to 4.76 eV, ε₁ is negative for one polarisation and positive for another, and that is the widest of several such stretches. But to count as hyperbolic it has to be larger in size than ε₂ in both, and no such range is 0.05 eV wide. Within that stretch it comes nearest at 3.56 eV, where ε is 1.1 + 6.2i across c and −3.9 + 5.1i along c."]}, "run_times": {"this_property": ["r²SCAN single point with independent-particle optics (6 atoms, 640 k-points, 47 empty bands): 5.8 min on 4 vCPUs (AMD EPYC)."]}}